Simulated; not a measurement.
{"formula": "Ag3Fe(AsO4)2", "space_group": "C2/m", "property": "quasiparticle band gap", "method": {"name": "G₀W₀ from r²SCAN, without phonons or spin–orbit coupling, but for the values that name the coupling", "program": "VASP 6.6.1", "known_error": "In our tests on 16 magnetic insulators of 3d metals, G₀W₀ from r²SCAN missed the measured gap, mostly an optical one, by 0.35 eV on average and by 1.1 at worst, and was usually too narrow."}, "notes": ["The d orbitals of Fe are filled as in the ground state, but neither r²SCAN nor G₀W₀ has a U.", "Whether the gap is direct is judged in the zone of the magnetic cell, which is twice as large as the crystal's primitive cell and folds its bands.", "Excitations within a partly filled d shell can absorb light far below this gap.", "VASP gives the quasiparticle levels, in the ground state's magnetic order, and our own scripts extrapolate them in k-points and basis and interpolate them between k-points.", "The remaining notes are on the crystal's structure and ground state.", "r²SCAN+U can choose the wrong magnetic order, or give one to a crystal that really has none."], "caution": "Some of these results are doubtful; see the notes after them.", "structure": {"cell": {"a": 8.837, "b": 5.576, "c": 7.3, "beta": 93.97}, "sites": [["Ag", "2a", 0, 0, 0], ["Ag", "4i", 0.3271, 0, 0.8154], ["Fe", "2c", 0, 0, 0.5], ["As", "4i", 0.3421, 0, 0.3039], ["O", "4i", 0.227, 0, 0.478], ["O", "4i", 0.2414, 0, 0.0998], ["O", "8j", 0.0386, 0.2581, 0.6934]], "relaxed_in": "r²SCAN+U (U = 2.5 eV on Fe)", "starting_structure": "a calculated one, made by putting other elements into a structure from the Materials Project or the Crystallography Open Database and relaxing it with the learned potential PET-OMat"}, "values": {"band_gap_eV": 2.87, "gap_type": "indirect, but nearly direct", "least_direct_gap_eV": 2.9, "numerical_error_eV": 0.2, "band_gap_with_spin_orbit_eV": 2.86, "band_gap_in_r²SCAN_eV": 1.06, "quasiparticle_weight_at_valence_top": 0.73, "quasiparticle_weight_at_conduction_bottom": 0.62}, "ground_state": {"method": "r²SCAN+U", "program": "our DFT code", "energy_above_hull_meV_per_atom": 6, "band_gap_eV": 1.29, "magnetic_order": "antiferromagnetic"}, "notes_on_the_results": {"notes": ["Other k-points, in another valley or along a flat band, lie so near an edge in energy that whether the gap is direct is too close to tell.", "By their charge within the atoms' spheres, at the nearest k-points that were calculated, the states at the top are 52% Ag d and 31% O p, and those at the bottom 81% Fe d. In these runs r²SCAN's own gap is 1.06 eV. The electrons' permittivity ε∞, in the RPA on r²SCAN's orbitals, is 4.8 on the finest mesh. The quasiparticles' weights Z are 0.73 at the top and 0.62 at the bottom.", "Convergence: meshes of 8 and 12 k-points, with the screening and the empty bands cut off at 100 eV, put the two edge states 3.04 eV apart. Extrapolating the mesh changes that by 0.00 eV, and extrapolating the basis by −0.16 eV. These steps are numerical, and only their sum is G₀W₀'s gap. The basis's effect was found on a coarse mesh, in the chemical cell with parallel spins, with cutoffs of up to 330 eV, and carried to these states by a fit on their orbitals. The gap's numerical error is about ±0.20 eV, mostly from the basis.", "With spin–orbit coupling and the spins along c, the gap is 2.86 eV. The shifts are those of like states in self-consistent r²SCAN+U, at the edges' k-points and others near them in energy. That run has a U of 4 eV, starts from the collinear filling of the d orbitals, and tries no other."]}, "run_times": {"this_property": ["Our DFT code, r²SCAN+U single point with band energies (28 atoms, 128 k-points, bands at 4 k-points, spin-polarised): 67 s on 16 vCPUs (Intel Xeon)."]}}